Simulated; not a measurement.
{"formula": "Y3Ga5O12", "space_group": "Ia-3d", "property": "relaxed structure and ground state", "method": {"name": "PBE", "program": "VASP 6.6.1", "in_general": "The crystal is relaxed with density functional theory in VASP, a plane-wave PAW code, using PBE, a GGA functional, with spin. DFT starts from a learned potential's guess (PET-MAD or PET-OMat) where that lies near the starting structure, and from the starting structure too where the guess goes far. A few collinear magnetic orders are tried wherever a moment survives, and the relaxation keeps the starting symmetry unless such an order lowers it. All this is at 0 K, for perfectly ordered crystals, without zero-point energy, spin–orbit coupling, a Hubbard U or long-range dispersion forces. VASP gives the energies, forces and stresses, and our own optimiser moves the atoms and the cell, with the stress corrected for the finite cutoff."}, "structure": {"cell": {"a": 12.421}, "sites": [["Y", "24c", 0.125, 0, 0.25], ["Ga", "16a", 0, 0, 0], ["Ga", "24d", 0.375, 0, 0.25], ["O", "96h", 0.0266, 0.0556, 0.6505]], "relaxed_in": "PBE", "starting_structure": "a measured one from the Crystallography Open Database", "before_relaxation": {"space_group": "Ia-3d", "cell": {"a": 12.273}, "sites": [["Y", "24c", 0.125, 0, 0.25], ["Ga", "16a", 0, 0, 0], ["Ga", "24d", 0.375, 0, 0.25], ["O", "96h", 0.0274, 0.0546, 0.6493]]}}, "values": {"volume_Å3_per_atom": 11.98, "density_g_per_cm3": 5.6, "formation_energy_eV_per_atom": -2.525, "band_gap_eV": 3.36, "least_direct_gap_eV": 3.36, "magnetic_order": "none"}, "measured": ["Measured at an unlisted temperature: a = 12.273 Å (Nakatsuka et al., Acta Crystallographica B, 1995; COD 2101373). The relaxed volume is 3.7% larger. In the measured cell, the relaxed fractional coordinates put every atom within 0.03 Å of its measured place."], "notes_on_the_results": {"notes": ["Relaxed Y₃Ga₅O₁₂: space group Ia-3d, 80 atoms in the primitive cell, 11.98 Å³ per atom, 5.60 g/cm³", "Neighbours: Y has 8 O (4 at 2.36 and 4 at 2.46 Å). Ga1 has 6 O at 2.02 Å [GaO₆ octahedron, angles 84 to 96°]. Ga2 has 4 O at 1.87 Å [GaO₄ tetrahedron, angles 98 to 115°]. O has 2 Ga at 1.87 and 2.02 Å (126° apart) and 2 Y at 2.36 and 2.46 Å. The shortest Y–Ga distance is 3.11 Å, Ga–Ga 3.47 Å and Y–Y 3.80 Å.", "Formation energy: −2.525 eV per atom, from hcp Y (space group P6_3/mmc), α-Ga (space group Cmce) and O₂ molecules.", "Magnetism: no moments survive from a start with parallel spins.", "Band gap (PBE): 3.36 eV, direct, at Γ."]}, "run_times": {"this_calculation": ["The learned potential PET-MAD, first guess at the structure, which DFT may not use (80 atoms): 13 s on 4 vCPUs (AMD EPYC).", "VASP, PBE single point, 2 runs (80 atoms): 11 min (3×3×3 k-mesh) and 40 min (2×2×2 k-mesh, spin-polarised, light settings) on 32 vCPUs (Intel Xeon).", "The learned potential PET-OMat, finite-difference Hessian to precondition DFT's relaxation (80 atoms): 11 s on 4 vCPUs (Intel Xeon).", "VASP, PBE relaxation (80 atoms, 2×2×2 k-mesh, 5 steps): 24 min on 32 vCPUs (Intel Xeon).", "VASP, PBE single point with band energies (80 atoms, 3×3×3 k-mesh, bands at 10 k-points): 17 min on 32 vCPUs (Intel Xeon).", "Together these used 49 vCPU-hours."]}}